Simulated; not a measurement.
{"formula": "WMoS4", "space_group": "P-6m2", "property": "self-trapping of a carrier as a small polaron", "of": {"carrier": "hole"}, "method": {"name": "r²SCAN+rVV10 supercell at one k-point, searched from several distortions in PBEsol, with the carrier's self-interaction avoided by taking its energy from an orbital of the distorted, neutral cell and its forces from a run with a twentieth of it", "program": "VASP 6.6.1, with our DFT code for the permittivities", "known_error": "In 34 cases in oxides and halides, of which only three were free holes, it agreed with measurement on whether a carrier traps itself."}, "notes": ["The values leave out spin–orbit coupling."], "caution": "The crystal's structure or ground state is in some doubt; see the notes after the results.", "structure": {"cell": {"a": 3.171, "c": 12.464}, "sites": [["W", "1a", 0, 0, 0], ["Mo", "1d", "1/3", "2/3", 0.5], ["S", "2g", 0, 0, 0.3751], ["S", "2h", "1/3", "2/3", 0.1253]], "relaxed_in": "r²SCAN+rVV10", "starting_structure": "a calculated one from the Alexandria database"}, "values": {"trapping_energy_eV": 0.0}, "ground_state": {"method": "r²SCAN+rVV10", "program": "our DFT code", "energy_above_hull_meV_per_atom": 0, "magnetic_order": "none"}, "notes_on_the_results": {"notes": ["The supercell has 54 atoms, and its images lie 9.5 Å apart. In that cell, at one mean-value k-point, away from Γ, VASP relaxed eight starting distortions with PBEsol, in which none bound the hole, and then the likeliest of them with r²SCAN+rVV10. In r²SCAN+rVV10, at that k-point, the undistorted cell's highest filled orbital is 47% on W, 29% on S and 24% on Mo, counting only what lies within spheres about the atoms.", "No self-trapped hole was found. From the likeliest starting structure it spread too far to count as localised in both functionals, even when the forces that it exerts on the atoms were artificially increased. So the trapping energy is given as 0. A large polaron, wider than the cell, isn't ruled out.", "A starting distortion around a single atom was calculated for W, S and Mo. A lower state may have been missed, since the starting structures covered two of the four sites of S.", "The remaining notes are on the crystal's structure and ground state.", "The crystal's relaxation began in space group P3m1 with 6 atoms in the primitive cell, and ended within 0.03 Å of the higher symmetry of space group P-6m2.", "At its size, the gap in r²SCAN+rVV10 is typically 20 to 40% too narrow, by our tests, and can be under half the real one."]}, "run_times": {"this_property": ["Our DFT code, r²SCAN single point, 2 runs (6 atoms): 5 s (98 k-points) and 8 s (432 k-points) on 4 vCPUs (AMD EPYC).", "Our DFT code, r²SCAN single point with band energies, 2 runs (6 atoms, 225 k-points): 5 s (bands at 17 k-points) and 13 s (bands at 179 k-points) on 4 vCPUs (AMD EPYC).", "Our DFT code, r²SCAN DFPT Γ-point phonons, permittivity and Born charges with their ground state (6 atoms, 225 k-points, 4,704-point non-uniform k-mesh for the field's response in a reduced basis): 7.6 min on 16 vCPUs (AMD EPYC)."]}}